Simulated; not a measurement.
{"material": "Cmcm BaPd(010) on Fm-3m TaN(100)", "family": "joints between two conductors", "design": {"substrate": "TaN Fm-3m", "film": "BaPd", "fit": 1}, "method": "One abrupt interface between two stoichiometric slabs in vacuum, at 0 K, with the film strained to the substrate. Indices are on the axes of each space group's standard setting. Each crystal was relaxed beforehand in r²SCAN+rVV10 in VASP. The learned potential PET-MAD ranked its faces and endings, and with D3 chose the arrangement, and but for magnetic metals and some other magnets set the film's thinning and inner displacements and each slab's far face, which DFT holds as they are. r²SCAN+rVV10 in our DFT code (PAW, 480 eV, dipole correction) relaxed up to 6 Å on each side of the interface, and the same atoms of each slab alone, for up to three pairs of endings. The values are those of the pair with the highest work of separation less the cost of its two cuts, which is the potential's less what the bare slabs gain in DFT.", "check_against_measurements": {"summary": "The works were compared with published values for 30 pairs. The 6 pairs of solid elements, whose values rest on estimated surface energies, were 0.27 J/m² off (root mean square), but the 24 of a metal on a carbide, nitride or boride, mostly measured as liquid drops and then raised by 28% (the median by which the solid metals' calculated surface energies exceed their liquids' measured surface tensions), were 1.3 J/m² too high on average, and their differences hardly beat predicting none (1.15 against 1.26 J/m²). The work functions of 41 faces, nearly all of elements, were 0.31 eV off, and 0.11 eV too low on average. Works between other compounds, and the distance, are unchecked. About a fifth of the library was added after this comparison: most of its magnets, ordered alloys and semimetals, every crystal of over 24 atoms, and those with Pr, Nd or a noble gas.", "properties": {"work of separation": {"bar": "missed, with an error in a change of 1.18 J/m², against a bar of 0.45 and 1.44 for predicting no change", "least_change_taken_as_resolved": "1.45 J/m²"}, "contact potential": {"bar": "missed, with an error in a change of 0.41 eV, against a bar of 0.30 and 0.82 for predicting no change", "least_change_taken_as_resolved": "0.45 eV"}}}, "warnings": ["Nothing tests whether the two crystals would react, or whether this interface could be grown. Other faces, endings or oxygen contents can give very different values."], "substrate": {"formula": "TaN", "space_group": "Fm-3m", "lattice_lengths_A": [4.389, 4.389, 4.389], "face": "(100)", "cells_in_the_ending": 1, "outer_planes_before_relaxing": "TaN, TaN at 2.2 Å", "bare_work_function_eV": 3.09}, "film": {"formula": "BaPd", "space_group": "Cmcm", "lattice_lengths_A": [4.395, 11.812, 4.611], "face": "(010)", "cells_in_the_ending": 1, "outer_planes_before_relaxing": "Ba, Pd at 0.8 Å, Pd at 2.5 Å", "note": "The lattice lengths are the unstrained crystal's, and the bare levels the strained film's.", "bare_work_function_eV": 2.16}, "fit": "1 cell of BaPd(010) on 2 of TaN(100), with [001] along [001], in 19.3 Å² and 32 atoms; the film is strained by −0.1% and −4.8% in the plane and +4.0% along its normal", "values": {"work_of_separation_J_per_m2": 0.86, "shortest_distance_across_A": 2.83, "contact_potential_eV": -0.94}, "standard_errors": {}, "definitions": {"work_of_separation_J_per_m2": "The energy to part the interface into two relaxed slabs, with the film still strained.", "shortest_distance_across_A": "The shortest distance between an atom of the substrate and one of the film.", "contact_potential_eV": "The film's work function less the substrate's, on the bare faces that join."}, "search": ["the learned potential PET-MAD, with D3's dispersion, relaxed 32 placings, and has a work of separation of 0.78 J/m² for this one", "TaN ends, before relaxing and in one cell of its face, in TaN, TaN at 2.2 Å", "BaPd ends, before relaxing and in one cell of its face, in Ba, Pd at 0.8 Å, Pd at 2.5 Å"], "other_endings": [], "bonding": "shortest distance across 2.83 Å (Ba–N, the film's atom first); contacts within 1.17 times their covalent radii and 0.7 Å of both atoms' shortest: Ba–N 5.2 per nm² at 2.83 Å", "structure": {"cell_A": [[3.103, 3.103, 0.0], [-3.103, 3.103, 0.0], [0.0, 0.0, 38.4]], "symbols": "Ta N Ta N Ta N Ta N Ta N Ta N Ta N Ta N Ta N Ta N Ta N Ta N Ba Pd Pd Ba Ba Pd Pd Ba", "substrate_atoms": 24, "positions_from_the_learned_potential_A": [[1.27, 1.45, 7.63], [2.83, 3.0, 7.27], [2.87, 3.02, 9.56], [1.31, 1.48, 9.81], [1.26, 1.46, 12.02], [2.8, 3.01, 11.81], [2.8, 3.12, 14.01], [1.4, 1.42, 14.29], [1.38, 1.43, 16.5], [2.81, 3.12, 16.24], [2.79, 3.04, 18.43], [1.31, 1.43, 18.79], [1.27, 4.55, 7.63], [-0.28, 3.0, 7.27], [-0.24, 3.02, 9.56], [1.31, 4.58, 9.81], [1.26, 4.57, 12.02], [-0.3, 3.01, 11.81], [-0.15, 2.98, 14.01], [1.25, 4.69, 14.28], [1.27, 4.66, 16.48], [-0.16, 2.98, 16.24], [-0.17, 3.02, 18.43], [1.31, 4.64, 18.76], [1.31, 3.59, 31.13], [-1.8, 3.59, 30.15], [-0.25, 5.15, 28.53], [-0.25, 2.04, 27.69], [-0.25, 5.14, 25.0], [-0.25, 2.04, 24.22], [1.33, 3.57, 22.59], [-1.78, 3.63, 21.62]], "relaxed_positions_A": [[1.27, 1.45, 7.63], [2.83, 3.0, 7.27], [2.87, 3.02, 9.56], [1.31, 1.48, 9.81], [1.26, 1.46, 12.02], [2.8, 3.01, 11.81], [3.13, 2.99, 13.98], [1.51, 1.5, 14.26], [1.48, 1.54, 16.47], [3.11, 3.02, 16.26], [3.03, 3.02, 18.39], [1.52, 1.45, 18.82], [1.27, 4.55, 7.63], [-0.28, 3.0, 7.27], [-0.24, 3.02, 9.56], [1.31, 4.58, 9.81], [1.26, 4.57, 12.02], [-0.3, 3.01, 11.81], [-0.03, 3.06, 14.0], [1.57, 4.55, 14.25], [1.48, 4.51, 16.44], [-0.14, 3.03, 16.25], [0.01, 3.01, 18.38], [1.51, 4.6, 18.73], [1.61, 4.12, 31.2], [-1.49, 4.12, 30.22], [0.06, 5.68, 28.59], [0.06, 2.57, 27.75], [0.06, 5.67, 25.07], [0.06, 2.57, 24.27], [1.63, 4.09, 22.67], [-1.49, 4.14, 21.61]], "largest_force_eV_per_A": 0.078}, "run_times": ["structure search with the learned potential PET-MAD and D3 (32 atoms): 86 s on 16 vCPUs (AMD EPYC).", "r²SCAN+rVV10 relaxation of a slab in our DFT code, 2 runs (24 to 32 atoms): 46 to 159 s each on 16 vCPUs (AMD EPYC).", "r²SCAN+rVV10 single point of a slab in our DFT code, 2 runs (24 to 32 atoms): 13 to 45 s each on 16 vCPUs (AMD EPYC).", "r²SCAN+rVV10 relaxation of a slab in our DFT code (8 atoms): 14 s on 16 vCPUs (AMD EPYC).", "r²SCAN+rVV10 single point of a slab in our DFT code (8 atoms): 17 s on 16 vCPUs (AMD EPYC)."]}